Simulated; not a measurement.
{"series": "β-hydride elimination, as the site changes (reaction: C₂H₅* → H* + C₂H₄(g); crystal: InAs; face: (001)-β2(2×4); cover of the other sites: none; other atom's group: nothing)", "what_changes": "the site", "about": "These values are gathered from the members' own records, and the series may have further members that aren't given here. A pair of members is compared in the methods that have both. The methods disagree on it if two put it in opposite orders, each by more than any stated margin, and it's otherwise too close to tell if one is within that margin. Signs are counted likewise. A percentage is null where the mean size is within the margin. Agreement between methods doesn't show that they're right.", "quantities": [{"quantity": "the barrier from the lowest earlier minimum on the surface to the saddle, in eV", "methods_and_checks": ["Plane-wave PAW DFT on slabs in the DFT code, with no zero-point terms. A learned potential proposed the structures, r²SCAN+rVV10 converged them, and any other method is a single point on those. Too few measurements were found to check this sort of step. Against 2 barriers to ethylene's leaving from ethyl groups on Si(001), with and without Ge, with zero-point terms added and the lowest of our mechanisms for each, r²SCAN+rVV10 was off by 0.06 eV on average (3% of their mean size), and too high in 1. On the same structures the error was 0.17 eV (9%) in HSE06-D3(BJ), 0.16 eV (8%) in rev-vdW-DF2, 0.59 eV (31%) in RPBE. Both references rest on desorption peaks with an assumed prefactor, and are uncertain by about 15%. RPBE has no dispersion term, so can put a state that dispersion binds, as it does a large adsorbed molecule, far too high. The methods' agreement is therefore also counted without it."], "members": [{"member": "at a threefold atom at the trench's edge and the dimer atom that it bears (In–C₂H₅ and bare As)", "r²SCAN+rVV10": 1.37, "HSE06-D3(BJ)": 1.46, "rev-vdW-DF2": 1.34, "RPBE": 1.35}, {"member": "at the two atoms of one dimer (As–C₂H₅ and bare As)", "r²SCAN+rVV10": 1.97, "HSE06-D3(BJ)": 2.04, "rev-vdW-DF2": 2.07, "RPBE": 2.12}], "agreement": {"margin": 0.03, "all methods but RPBE": {"on_each_member's_sign": {"agree": 2, "disagree": 0}, "on_each_pair's_order": {"agree": 1, "disagree": 0}}, "all methods": {"on_each_member's_sign": {"agree": 2, "disagree": 0}, "on_each_pair's_order": {"agree": 1, "disagree": 0}}, "HSE06-D3(BJ) against r²SCAN+rVV10": {"on_each_member's_sign": {"agree": 2, "disagree": 0}, "on_each_pair's_order": {"agree": 1, "disagree": 0}, "mean_difference": 0.08, "mean_absolute_difference_as_percent_of_the_mean_size": 4.8, "mean_absolute_difference_in_changes_between_members_as_percent_of_their_mean_size": 3.3}, "rev-vdW-DF2 against r²SCAN+rVV10": {"on_each_member's_sign": {"agree": 2, "disagree": 0}, "on_each_pair's_order": {"agree": 1, "disagree": 0}, "mean_difference": 0.035, "mean_absolute_difference_as_percent_of_the_mean_size": 3.9, "mean_absolute_difference_in_changes_between_members_as_percent_of_their_mean_size": 21.7}, "RPBE against r²SCAN+rVV10": {"on_each_member's_sign": {"agree": 2, "disagree": 0}, "on_each_pair's_order": {"agree": 1, "disagree": 0}, "mean_difference": 0.065, "mean_absolute_difference_as_percent_of_the_mean_size": 5.1, "mean_absolute_difference_in_changes_between_members_as_percent_of_their_mean_size": 28.3}}}, {"quantity": "the largest rise on the whole way from the reactants to the products, any desorption included, in eV", "methods_and_checks": ["Plane-wave PAW DFT on slabs in the DFT code, with no zero-point terms. A learned potential proposed the structures, r²SCAN+rVV10 converged them, and any other method is a single point on those. Too few measurements were found to check this sort of step. Against 2 barriers to ethylene's leaving from ethyl groups on Si(001), with and without Ge, with zero-point terms added and the lowest of our mechanisms for each, r²SCAN+rVV10 was off by 0.06 eV on average (3% of their mean size), and too high in 1. On the same structures the error was 0.17 eV (9%) in HSE06-D3(BJ), 0.16 eV (8%) in rev-vdW-DF2, 0.59 eV (31%) in RPBE. Both references rest on desorption peaks with an assumed prefactor, and are uncertain by about 15%. RPBE has no dispersion term, so can put a state that dispersion binds, as it does a large adsorbed molecule, far too high. The methods' agreement is therefore also counted without it."], "members": [{"member": "at a threefold atom at the trench's edge and the dimer atom that it bears (In–C₂H₅ and bare As)", "r²SCAN+rVV10": 1.37, "HSE06-D3(BJ)": 1.46, "rev-vdW-DF2": 1.34, "RPBE": 1.35}, {"member": "at the two atoms of one dimer (As–C₂H₅ and bare As)", "r²SCAN+rVV10": 1.97, "HSE06-D3(BJ)": 2.04, "rev-vdW-DF2": 2.07, "RPBE": 2.12}], "agreement": {"margin": 0.03, "all methods but RPBE": {"on_each_member's_sign": {"agree": 2, "disagree": 0}, "on_each_pair's_order": {"agree": 1, "disagree": 0}}, "all methods": {"on_each_member's_sign": {"agree": 2, "disagree": 0}, "on_each_pair's_order": {"agree": 1, "disagree": 0}}, "HSE06-D3(BJ) against r²SCAN+rVV10": {"on_each_member's_sign": {"agree": 2, "disagree": 0}, "on_each_pair's_order": {"agree": 1, "disagree": 0}, "mean_difference": 0.08, "mean_absolute_difference_as_percent_of_the_mean_size": 4.8, "mean_absolute_difference_in_changes_between_members_as_percent_of_their_mean_size": 3.3}, "rev-vdW-DF2 against r²SCAN+rVV10": {"on_each_member's_sign": {"agree": 2, "disagree": 0}, "on_each_pair's_order": {"agree": 1, "disagree": 0}, "mean_difference": 0.035, "mean_absolute_difference_as_percent_of_the_mean_size": 3.9, "mean_absolute_difference_in_changes_between_members_as_percent_of_their_mean_size": 21.7}, "RPBE against r²SCAN+rVV10": {"on_each_member's_sign": {"agree": 2, "disagree": 0}, "on_each_pair's_order": {"agree": 1, "disagree": 0}, "mean_difference": 0.065, "mean_absolute_difference_as_percent_of_the_mean_size": 5.1, "mean_absolute_difference_in_changes_between_members_as_percent_of_their_mean_size": 28.3}}}, {"quantity": "the reaction energy, in eV", "methods_and_checks": ["Plane-wave PAW DFT on slabs in the DFT code, with no zero-point terms. A learned potential proposed the structures, r²SCAN+rVV10 converged them, and any other method is a single point on those. Too few measurements were found to check this sort of step. Against 2 barriers to ethylene's leaving from ethyl groups on Si(001), with and without Ge, with zero-point terms added and the lowest of our mechanisms for each, r²SCAN+rVV10 was off by 0.06 eV on average (3% of their mean size), and too high in 1. On the same structures the error was 0.17 eV (9%) in HSE06-D3(BJ), 0.16 eV (8%) in rev-vdW-DF2, 0.59 eV (31%) in RPBE. Both references rest on desorption peaks with an assumed prefactor, and are uncertain by about 15%. RPBE has no dispersion term, so can put a state that dispersion binds, as it does a large adsorbed molecule, far too high. The methods' agreement is therefore also counted without it."], "members": [{"member": "at a threefold atom at the trench's edge and the dimer atom that it bears (In–C₂H₅ and bare As)", "r²SCAN+rVV10": 1.13, "HSE06-D3(BJ)": 1.22, "rev-vdW-DF2": 0.93, "RPBE": 0.6}, {"member": "at the two atoms of one dimer (As–C₂H₅ and bare As)", "r²SCAN+rVV10": 1.49, "HSE06-D3(BJ)": 1.58, "rev-vdW-DF2": 1.35, "RPBE": 1.02}], "agreement": {"margin": 0.03, "all methods but RPBE": {"on_each_member's_sign": {"agree": 2, "disagree": 0}, "on_each_pair's_order": {"agree": 1, "disagree": 0}}, "all methods": {"on_each_member's_sign": {"agree": 2, "disagree": 0}, "on_each_pair's_order": {"agree": 1, "disagree": 0}}, "HSE06-D3(BJ) against r²SCAN+rVV10": {"on_each_member's_sign": {"agree": 2, "disagree": 0}, "on_each_pair's_order": {"agree": 1, "disagree": 0}, "mean_difference": 0.09, "mean_absolute_difference_as_percent_of_the_mean_size": 6.9, "mean_absolute_difference_in_changes_between_members_as_percent_of_their_mean_size": 0.0}, "rev-vdW-DF2 against r²SCAN+rVV10": {"on_each_member's_sign": {"agree": 2, "disagree": 0}, "on_each_pair's_order": {"agree": 1, "disagree": 0}, "mean_difference": -0.17, "mean_absolute_difference_as_percent_of_the_mean_size": 13.0, "mean_absolute_difference_in_changes_between_members_as_percent_of_their_mean_size": 16.7}, "RPBE against r²SCAN+rVV10": {"on_each_member's_sign": {"agree": 2, "disagree": 0}, "on_each_pair's_order": {"agree": 1, "disagree": 0}, "mean_difference": -0.5, "mean_absolute_difference_as_percent_of_the_mean_size": 38.2, "mean_absolute_difference_in_changes_between_members_as_percent_of_their_mean_size": 16.7}}}]}